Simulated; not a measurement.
{"formula": "InCr3S5", "space_group": "C2/m", "property": "band gap and magnetic moments under pressure", "method": {"name": "r²SCAN, from cells of slightly less and more volume with the shape and atoms relaxed, at 0 K", "program": "dft", "known_error": "In our tests of r²SCAN on nine mostly stiff crystals without moments, the gap's dE/d ln V was on average 1.0 eV from the measured one and its dE/dP 7 meV per GPa, though a soft crystal's error per GPa can be many times that, and those tests say nothing of a magnet's slopes."}, "notes": ["The remaining notes are on the crystal's structure and ground state.", "r²SCAN can choose the wrong magnetic order, or give one to a crystal that really has none."], "caution": "Some of these results are doubtful; see the notes after them.", "values": {"gap_slope_with_pressure_meV_per_GPa": null, "gap_slope_with_log_volume_eV": null, "least_direct_gap_slope_with_log_volume_eV": 1.26, "log_moment_slope_with_log_volume": 0.29, "hydrostatic_bulk_modulus_GPa": 51.4}, "structure": {"cell": {"a": 19.38, "b": 3.485, "c": 12.017, "beta": 121.88}, "sites": [["In", "4i", 0.2283, 0, 0.3116], ["Cr", "2a", 0, 0, 0], ["Cr", "2c", 0, 0, 0.5], ["Cr", "4i", 0.3362, 0, 0.1127], ["Cr", "4i", 0.4869, 0, 0.728], ["S", "4i", 0.0768, 0, 0.8939], ["S", "4i", 0.0899, 0, 0.4158], ["S", "4i", 0.2456, 0, 0.8821], ["S", "4i", 0.4195, 0, 0.8466], ["S", "4i", 0.4219, 0, 0.3503]], "relaxed_in": "r²SCAN", "starting_structure": "a guess, made by putting other elements into another crystal's structure, and relaxing or resizing it with learned potentials"}, "ground_state": {"method": "r²SCAN", "program": "dft", "energy_above_hull_meV_per_atom": 2, "band_gap_eV": 1.02, "magnetic_order": "antiferromagnetic"}, "notes_on_the_results": {"notes": ["With 2% less and more volume (steps of 0.02 in ln V), and the shape and atoms relaxed, in the same magnetic order, the pressure changes by +1.09 and −0.97 GPa, which is a bulk modulus of 51.4 GPa. Each 1% of volume changes a by 0.50%, b by 0.21% and c by 0.27%, and the angles too.", "The r²SCAN gap changes by −37 meV when squeezed and by +28 meV when stretched. Those make no single slope. The squeezed side alone gives a dE/d ln V of 1.83 eV and the stretched side 1.39, and neither counts as a result.", "The least direct gap changes by −28 meV when squeezed and by +22 meV when stretched, so its dE/d ln V is 1.26 eV and its dE/dP is −24.5 meV per GPa.", "The integral of the spin density's size, which is 1.09 μB per atom, changes by −0.59% when squeezed and by +0.58% when stretched, so d ln m/d ln V is 0.29.", "Its elastic constants didn't settle whether the structure is mechanically stable, and these results are for it with its symmetry kept.", "The remaining notes are on the crystal's structure and ground state.", "In its magnetic order, a distortion shifts atoms by up to 0.04 Å, which is averaged out in the structure that is given.", "Without a U, the gap in r²SCAN of a compound with moments on an open d shell can be several times too narrow."]}, "run_times": {"this_property": ["r²SCAN relaxation in a fixed cell, 7 runs (36 atoms, 90 k-points, spin-polarised): from 93 s (1 step) to 3.6 min (4 steps) on 16 vCPUs (AMD EPYC), summing to 19 min.", "r²SCAN single point with band energies, 3 runs (36 atoms, 90 k-points, bands at 32 k-points, spin-polarised): 97 s to 1.9 min each on 16 vCPUs (AMD EPYC), summing to 5.3 min.", "Together these used 6.4 vCPU-hours."]}}